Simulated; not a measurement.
{"material": "amorphous SiO₂/largely crystalline HfO₂ with an oxide layer of 75% Zr and 25% P", "family": "dipole layers between amorphous silica and largely crystalline hafnia", "design": {"dopant": "P", "codopant": "Zr", "share": 75}, "added_cations_1e14_per_cm2": {"P": 1.81, "Zr": 5.44}, "method": "Learned potentials made this structure. NEP89 quenched the two films, and PET-MAD relaxed them, and then, with every mass set to 25 u, melted the middle of the stack at 5000 K, held it at 3200 K for 4.5 ps, cooled it to 1400 K in 9 ps and then to 100 K, and relaxed it. r²SCAN at 500 eV (PAW, Γ point, dipole correction) then relaxed it for up to 12 steps, towards 0.12 eV/Å. Atoms tagged 0 stayed where the potentials put them, and those tagged 2 moved as one body. The undoped stacks' and crystalline oxides' values were calculated beforehand in the DFT code, with the same PAW files. A threshold shift is the vacuum step of a blank, which is the same stack with a layer of HfO₂, less this stack's. In trials with P alone, no chain of bonds joined the silica to the hafnia in 3 of 16 cells. The shift of such a cell is that of two separate faces with the oxide between them, and not of a bonded gate stack.", "check_against_measurements": "This method missed its check: for six elements, differences between mean shifts were 0.32 V off, where 0.25 was allowed and predicting no change gives 0.44. That supports a large change's direction, and not its size. The other quantities are unchecked. No measured shift was compared for P. No measured shift was compared for Zr.", "limits": "There is no silicon channel, gate metal or fixed charge, and the layer was put at the interface by hand. The potentials have no explicit long-range electrostatics. PET-MAD's energies favour large dipoles more than r²SCAN's do, so it probably exaggerates differences between layers. The slab's free faces can set its gap. The melt's height is fixed by an assumed volume for each oxide, which the added thickness mostly repeats.", "note": "This is one small glass. Its step scatters from glass to glass by 0.6 to 1.2 V, depending on the layer, so only the mean of many is a prediction. A state's shares are as the DFT code divides it among the atoms, and another division would give other shares.", "zero_of_the_shifts": "The blank only adds HfO₂ to HfO₂, which should shift nothing, yet its vacuum step lies 0.26 ± 0.05 V from that of the stack with no layer, for an unknown cause. So the zero of these shifts is unsure by about that much, and those from the blank were mostly more negative than the measured ones. This layer's mean shift is negative from the blank and positive from the stack with no layer, so the calculation doesn't show which way it moves a threshold.", "threshold_shift_of_all_cells_V": {"mean": -0.114, "standard_error": 0.075, "cells": 125, "mean_from_the_stack_with_no_layer": 0.138}, "r2SCAN": {"vacuum_step_hafnia_less_silica_eV": -1.913, "slab_gap_eV": 4.154, "highest_filled_state_shares": {"O": 0.96, "Si": 0.03, "Hf": 0.0, "Zr": 0.01, "P": 0.0}, "lowest_empty_state_shares": {"O": 0.39, "Si": 0.0, "Hf": 0.58, "Zr": 0.03, "P": 0.0}, "threshold_shift_V": 0.218, "largest_force_left_eV_per_angstrom": 0.148, "dopants": {"P": {"effective_coordination_number": 3.94, "oxygen_bond_angstrom": 1.542, "share_of_its_oxygens_on_Si": 0.0, "share_of_its_oxygens_on_Hf": 0.25}, "Zr": {"effective_coordination_number": 4.27, "oxygen_bond_angstrom": 2.017, "share_of_its_oxygens_on_Si": 0.26, "share_of_its_oxygens_on_Hf": 0.35}}, "Si_O_Si_bridges": 45, "oxygens_on_one_Si": 6, "O_O_bonds": 0}, "structure_from_the_learned_potentials": {"cell_angstrom": [10.5, 10.5, 30.0], "elements": "O O O O O Si Si O O O O O O O Si O O Si O O O Si Si Si Si O O Si O O O Si O Si O O O O O O O Si O O O Si O Si O O Si Si O O Si O Si O O Si Si O O O Si O Si O O Si O Si O O O O Hf Hf O Hf Hf O O O O O O O O Hf O O Hf Hf O Hf O Hf Hf O O O Hf O Hf Hf O Hf O Hf O O O O Hf O Hf Hf O Hf O Hf O Hf O O O O O O O O O O O O O O O Hf Hf Hf O O Zr Zr O O O Zr P O O O P O O Zr Zr O O O O O O Zr O O O", "tags": "0001000011000001111000010111010011111001001001101011111011010011100111102112122122111112222121222111112112221121221212221112111222121122212121121111111111111111111111111", "positions_angstrom": [[8.595, 2.858, 5.42], [7.49, 2.323, 7.731], [4.572, 2.184, 8.015], [6.034, 6.801, 13.639], [8.938, 7.068, 8.672], [7.246, 3.088, 6.322], [4.482, 1.883, 6.426], [7.182, 4.684, 6.604], [7.558, 3.058, 11.773], [3.274, 0.748, 9.826], [0.291, 10.341, 8.085], [3.583, 8.041, 5.969], [9.866, 8.601, 6.379], [5.073, 6.066, 6.533], [10.054, 2.414, 6.023], [9.783, 4.512, 11.784], [1.809, 4.708, 12.102], [4.132, 2.077, 9.588], [3.123, 3.081, 10.377], [5.875, 2.416, 5.742], [7.478, 7.368, 6.57], [3.532, 6.531, 6.573], [8.811, 2.454, 8.653], [4.99, 8.042, 13.434], [6.568, 6.095, 7.107], [8.676, 3.792, 9.513], [2.86, 8.875, 10.777], [4.561, 3.229, 13.723], [2.935, 6.519, 8.093], [3.44, 5.48, 10.208], [10.207, 0.818, 5.685], [3.209, 9.513, 6.556], [4.352, 4.268, 12.482], [10.232, 8.396, 11.748], [3.138, 10.335, 13.083], [5.474, 8.754, 12.075], [9.019, 1.156, 9.588], [2.65, 5.409, 5.759], [6.499, 6.269, 8.728], [5.538, 2.223, 10.373], [4.184, 0.282, 6.181], [2.167, 3.931, 6.3], [0.878, 5.256, 9.699], [8.343, 9.506, 8.198], [10.048, 2.59, 7.633], [7.65, 6.847, 9.709], [5.526, 2.064, 13.065], [9.527, 10.202, 9.095], [7.758, 5.752, 10.939], [0.786, 3.398, 5.597], [3.222, 4.37, 11.363], [2.575, 8.999, 12.386], [9.934, 9.326, 10.425], [5.254, 9.625, 9.675], [0.57, 5.364, 11.28], [2.064, 4.099, 7.934], [3.628, 9.701, 9.628], [3.385, 7.74, 13.119], [1.741, 9.798, 5.961], [8.387, 4.227, 11.021], [8.673, 8.107, 7.403], [3.147, 9.31, 8.159], [0.34, 6.928, 11.438], [5.127, 9.078, 14.63], [6.292, 9.413, 10.899], [3.262, 2.797, 5.895], [2.335, 5.307, 9.005], [7.327, 8.276, 10.379], [6.903, 0.341, 11.457], [6.396, 1.889, 11.695], [8.913, 8.025, 12.617], [0.245, 10.005, 6.495], [3.928, 2.788, 24.513], [10.188, 8.082, 19.287], [4.899, 6.329, 20.942], [1.486, 2.787, 24.573], [3.56, 0.948, 20.323], [2.636, 4.537, 24.148], [9.136, 8.036, 22.559], [0.756, 9.938, 19.008], [0.047, 6.286, 23.049], [9.177, 9.792, 24.509], [4.511, 8.346, 18.534], [2.547, 2.979, 20.287], [10.158, 1.216, 18.861], [5.014, 2.824, 20.902], [5.14, 1.157, 15.74], [9.176, 2.791, 24.511], [6.735, 2.789, 24.566], [2.635, 1.036, 24.147], [6.416, 1.039, 22.748], [7.825, 6.235, 20.809], [7.882, 4.538, 24.14], [3.833, 4.607, 20.455], [1.486, 9.785, 24.572], [0.049, 2.788, 23.043], [9.138, 1.045, 22.555], [1.028, 2.709, 18.995], [6.373, 9.879, 19.048], [10.283, 10.04, 20.848], [6.934, 5.858, 16.587], [9.742, 6.518, 17.357], [2.635, 8.035, 24.149], [7.673, 4.424, 18.901], [0.691, 6.383, 19.045], [5.297, 6.289, 23.039], [6.411, 4.539, 22.749], [7.882, 8.038, 24.141], [7.472, 1.183, 18.751], [6.303, 2.824, 19.265], [3.888, 1.039, 22.561], [2.505, 6.118, 20.004], [6.735, 6.289, 24.564], [3.928, 9.791, 24.518], [8.608, 7.977, 20.549], [3.887, 8.043, 22.562], [3.702, 7.981, 20.468], [7.885, 1.039, 24.138], [1.164, 1.038, 22.757], [0.051, 9.786, 23.042], [10.382, 6.161, 20.887], [8.892, 1.13, 20.458], [2.159, 0.951, 18.839], [5.298, 2.788, 23.04], [5.088, 4.108, 14.963], [7.674, 9.889, 20.606], [4.807, 4.313, 18.708], [1.162, 4.539, 22.762], [1.488, 6.286, 24.579], [3.931, 6.289, 24.515], [2.446, 9.557, 20.392], [6.736, 9.789, 24.567], [1.868, 0.694, 15.69], [5.001, 9.651, 20.784], [9.133, 4.544, 22.556], [3.884, 4.542, 22.559], [9.177, 6.288, 24.52], [5.003, 1.042, 18.951], [1.164, 8.033, 22.76], [8.729, 8.432, 17.131], [5.297, 9.789, 23.043], [8.901, 4.554, 20.537], [7.71, 2.805, 20.773], [6.413, 8.04, 22.75], [3.705, 10.49, 14.994], [5.278, 4.893, 16.753], [0.955, 9.047, 12.597], [9.451, 3.255, 16.342], [8.424, 7.807, 15.278], [1.526, 2.498, 15.397], [3.46, 7.916, 17.422], [3.288, 9.014, 16.424], [7.145, 9.902, 17.006], [6.501, 3.129, 17.132], [9.066, 3.216, 14.814], [1.706, 3.311, 17.187], [10.306, 4.511, 18.864], [7.987, 6.725, 13.817], [6.922, 1.319, 16.344], [3.883, 6.542, 16.888], [7.511, 8.142, 18.785], [2.087, 7.843, 18.185], [10.362, 2.833, 14.115], [7.984, 2.129, 14.709], [10.222, 9.62, 17.273], [8.577, 4.913, 17.23], [3.158, 2.579, 14.223], [8.564, 4.66, 14.499], [10.297, 2.804, 20.887]]}, "structure_after_r2SCAN": {"cell_angstrom": [10.5, 10.5, 30.0], "elements": "O O O O O Si Si O O O O O O O Si O O Si O O O Si Si Si Si O O Si O O O Si O Si O O O O O O O Si O O O Si O Si O O Si Si O O Si O Si O O Si Si O O O Si O Si O O Si O Si O O O O Hf Hf O Hf Hf O O O O O O O O Hf O O Hf Hf O Hf O Hf Hf O O O Hf O Hf Hf O Hf O Hf O O O O Hf O Hf Hf O Hf O Hf O Hf O O O O O O O O O O O O O O O Hf Hf Hf O O Zr Zr O O O Zr P O O O P O O Zr Zr O O O O O O Zr O O O", "tags": "0001000011000001111000010111010011111001001001101011111011010011100111102112122122111112222121222111112112221121221212221112111222121122212121121111111111111111111111111", "positions_angstrom": [[8.595, 2.858, 5.42], [7.49, 2.323, 7.731], [4.572, 2.184, 8.015], [6.04, 7.141, 14.061], [8.938, 7.068, 8.672], [7.246, 3.088, 6.322], [4.482, 1.883, 6.426], [7.182, 4.684, 6.604], [7.627, 3.057, 11.725], [3.268, 0.775, 9.802], [0.291, 10.341, 8.085], [3.583, 8.041, 5.969], [9.866, 8.601, 6.379], [5.073, 6.066, 6.533], [10.054, 2.414, 6.023], [9.842, 4.502, 11.764], [1.889, 4.788, 12.118], [4.156, 2.087, 9.595], [3.19, 3.085, 10.452], [5.875, 2.416, 5.742], [7.478, 7.368, 6.57], [3.532, 6.531, 6.573], [8.811, 2.454, 8.653], [5.054, 8.336, 13.521], [6.568, 6.095, 7.107], [8.718, 3.809, 9.488], [2.89, 8.963, 10.86], [4.794, 3.465, 13.732], [2.935, 6.519, 8.093], [3.476, 5.478, 10.172], [10.207, 0.818, 5.685], [3.209, 9.513, 6.556], [4.469, 4.418, 12.455], [10.245, 8.44, 11.786], [3.07, 10.613, 13.068], [5.53, 8.598, 12.012], [9.007, 1.153, 9.588], [2.65, 5.409, 5.759], [6.499, 6.269, 8.728], [5.572, 2.209, 10.372], [4.184, 0.282, 6.181], [2.167, 3.931, 6.3], [0.901, 5.306, 9.73], [8.343, 9.506, 8.198], [10.048, 2.59, 7.633], [7.656, 6.851, 9.703], [5.652, 2.201, 13.092], [9.527, 10.202, 9.095], [7.792, 5.752, 10.909], [0.786, 3.398, 5.597], [3.29, 4.418, 11.369], [2.576, 9.203, 12.46], [9.946, 9.337, 10.437], [5.249, 9.648, 9.689], [0.609, 5.408, 11.316], [2.064, 4.099, 7.934], [3.623, 9.722, 9.635], [3.429, 8.058, 13.333], [1.741, 9.798, 5.961], [8.443, 4.253, 10.997], [8.673, 8.107, 7.403], [3.147, 9.31, 8.159], [0.356, 6.965, 11.509], [5.332, 9.66, 14.375], [6.304, 9.398, 10.889], [3.262, 2.797, 5.895], [2.335, 5.307, 9.005], [7.362, 8.301, 10.341], [6.878, 0.326, 11.515], [6.455, 1.908, 11.681], [8.92, 8.077, 12.666], [0.245, 10.005, 6.495], [4.336, 3.397, 24.52], [10.643, 8.669, 19.284], [5.318, 6.923, 20.953], [1.894, 3.396, 24.58], [3.98, 1.531, 20.328], [3.044, 5.145, 24.155], [9.544, 8.645, 22.566], [1.144, 10.546, 19.002], [0.455, 6.895, 23.056], [9.585, 10.4, 24.516], [4.918, 8.883, 18.554], [2.982, 3.59, 20.309], [10.561, 1.824, 18.886], [5.452, 3.447, 20.897], [5.403, 1.594, 15.743], [9.584, 3.4, 24.518], [7.143, 3.398, 24.573], [3.043, 1.645, 24.154], [6.824, 1.648, 22.755], [8.246, 6.831, 20.799], [8.29, 5.147, 24.147], [4.28, 5.209, 20.436], [1.894, 10.394, 24.579], [0.457, 3.397, 23.05], [9.546, 1.654, 22.562], [1.441, 3.301, 19.057], [6.787, 10.457, 19.098], [10.684, 10.624, 20.854], [7.387, 6.282, 16.392], [10.092, 7.089, 17.354], [3.043, 8.644, 24.156], [8.098, 5.014, 18.838], [1.117, 6.97, 19.031], [5.705, 6.898, 23.046], [6.82, 5.148, 22.756], [8.29, 8.646, 24.148], [7.874, 1.741, 18.824], [6.717, 3.407, 19.248], [4.296, 1.648, 22.568], [2.923, 6.712, 20.016], [7.144, 6.898, 24.572], [4.337, 10.4, 24.526], [9.06, 8.567, 20.555], [4.295, 8.651, 22.569], [4.107, 8.556, 20.479], [8.293, 1.648, 24.146], [1.572, 1.646, 22.764], [0.459, 10.395, 23.049], [10.797, 6.764, 20.885], [9.281, 1.721, 20.473], [2.558, 1.551, 18.893], [5.706, 3.397, 23.047], [5.384, 4.398, 14.917], [8.088, 10.461, 20.66], [5.232, 4.912, 18.655], [1.57, 5.148, 22.769], [1.896, 6.895, 24.586], [4.339, 6.898, 24.522], [2.847, 10.111, 20.357], [7.144, 10.398, 24.574], [2.135, 1.119, 15.835], [5.398, 10.259, 20.797], [9.541, 5.153, 22.563], [4.292, 5.151, 22.566], [9.585, 6.897, 24.527], [5.405, 1.635, 18.958], [1.572, 8.642, 22.767], [9.106, 9.021, 17.151], [5.705, 10.398, 23.05], [9.304, 5.162, 20.528], [8.127, 3.43, 20.76], [6.821, 8.648, 22.757], [3.91, 11.005, 14.873], [5.667, 5.372, 16.637], [0.954, 9.124, 12.637], [9.914, 3.676, 16.368], [8.674, 8.465, 15.317], [1.791, 2.914, 15.516], [3.917, 8.45, 17.397], [3.792, 9.567, 16.419], [7.498, 10.465, 17.049], [6.864, 3.637, 17.114], [9.452, 3.649, 14.851], [2.117, 3.843, 17.226], [10.73, 5.1, 18.845], [8.032, 7.114, 14.173], [7.169, 1.808, 16.296], [4.387, 7.093, 16.849], [7.933, 8.732, 18.82], [2.514, 8.321, 18.082], [10.709, 3.233, 14.118], [8.316, 2.632, 14.737], [10.58, 10.223, 17.301], [9.056, 5.413, 17.19], [3.425, 2.789, 14.298], [8.991, 5.121, 14.616], [10.712, 3.413, 20.902]]}, "run_times": ["melt and quench of 2 cells with the learned potential PET-MAD, 64 runs (169 atoms): 2,249 to 5,240 s each on 4 vCPUs (AMD EPYC, Intel Xeon).", "r²SCAN relaxation, 126 runs (169 atoms): 118 to 813 s each on 16 vCPUs (AMD EPYC, Intel Xeon).", "HSE06 single point, 3 runs (169 atoms): 500 to 731 s each on 16 vCPUs (AMD EPYC)."]}